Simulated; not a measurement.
{"formula": "Zn2Sc2O5", "space_group": "R3m", "property": "surface energy and band edges", "of": {"face": "(1 0 -1 1)", "terminations": ["half a plane of Zn, with O at 0.17 Å and Sc at 1.21 Å beneath it as cut", "half a plane of Zn, with O at 0.23 Å, Zn at 0.46 Å, O at 0.63 Å and O at 1.01 Å beneath it as cut"]}, "method": {"name": "r²SCAN on a slab", "program": "dft"}, "notes": ["The cut leaves half of one plane on each side, and a face that ends in a whole plane can have very different values.", "The slab's two sides differ, so its energy and stress are their means, and any pair of numbers is in the order of the terminations.", "The slab is bare and stoichiometric. A learned potential (PET-OMat) chose its cut.", "The remaining notes are on the crystal's structure and ground state.", "The gap in r²SCAN is typically 20 to 30% too narrow, by our tests."], "caution": "Some of these results are doubtful; see the notes after them.", "structure": {"cell": {"a": 3.341, "c": 34.065}, "sites": [["Zn", "3a", 0, 0, 0], ["Zn", "3a", 0, 0, 0.1607], ["Sc", "3a", 0, 0, 0.4138], ["Sc", "3a", 0, 0, 0.5801], ["O", "3a", 0, 0, 0.0808], ["O", "3a", 0, 0, 0.2181], ["O", "3a", 0, 0, 0.3516], ["O", "3a", 0, 0, 0.4765], ["O", "3a", 0, 0, 0.9427]], "relaxed_in": "r²SCAN", "starting_structure": "a calculated one from the Alexandria database", "slab": {"atoms": 108, "thickness_A": 17.3, "surface_cell": {"a": 6.68, "b": 11.52, "gamma": 98.3}}}, "values": {"mean_surface_energy_J_per_m2": null, "ionisation_energy_eV": null, "electron_affinity_eV": null}, "ground_state": {"method": "r²SCAN", "program": "dft", "energy_above_hull_meV_per_atom": 106, "magnetic_order": "none"}, "notes_on_the_results": {"notes": ["As cut, the slab has an electric field inside, from a polar cut or from charge that passes between its sides, and it wasn't relaxed. Another termination of this face needn't have one. Such a field tilts a slab's levels, and makes its energy depend on its thickness. So its figures are unreliable, and none is given as a value.", "The cut breaks 7.9 Sc–O (1.93 to 2.17 Å) and 7.9 Zn–O (1.95 to 2.03 Å) bonds per nm², besides 1.3 Zn–O (2.75 Å) contacts, for the two new faces together."], "on_the_method": {"known_error": "None applies, since it gives no value."}}, "run_times": {"this_property": ["The learned potential PET-OMat, first guess at the structure, which DFT may not use (9 atoms): 9 s on 4 vCPUs (Intel Xeon).", "The learned potential PET-OMat, screening and relaxations of candidate slabs, 5 runs (at most 128 atoms): from 24 s (1 face) to 7.7 min (13 faces) on 16 vCPUs (AMD EPYC), summing to 15 min.", "r²SCAN relaxation in a fixed cell (63 atoms, 6 k-points, cell with vacuum, 5 steps): 22 s on 16 vCPUs (AMD EPYC).", "r²SCAN single point (63 atoms, 8 k-points, cell with vacuum): 22 s on 16 vCPUs (AMD EPYC).", "r²SCAN single point, 3 runs (9 atoms): from 7 s (120 k-points) to 7 s (132 k-points) on 4 vCPUs, summing to 21 s.", "r²SCAN relaxation in a fixed cell (90 atoms, 6 k-points, cell with vacuum, 5 steps): 31 s on 16 vCPUs (AMD EPYC).", "r²SCAN single point, 13 runs: from 13 s (18 atoms, 289 k-points, cell with vacuum) to 6.7 min (108 atoms, 45 k-points, cell with vacuum) on 16 vCPUs, summing to 18 min.", "r²SCAN single point, 3 runs: from 11 s (9 atoms, 108 k-points) to 23 s (18 atoms, 36 k-points, cell with vacuum) on 4 vCPUs (AMD EPYC), summing to 52 s.", "r²SCAN single point with band energies (90 atoms, 8 k-points, bands at 22 k-points, cell with vacuum): 2.3 min on 16 vCPUs (AMD EPYC).", "r²SCAN single point with band energies, 2 runs (9 atoms, bands at 1 k-point): 5 s (64 k-points) and 7 s (100 k-points) on 4 vCPUs (AMD EPYC).", "HSE06 single point with band energies (9 atoms, 64 k-points, bands at 1 k-point): 13 s on 16 vCPUs (Intel Xeon).", "HSE06 single point (63 atoms, 6 k-points, cell with vacuum): 2.1 min on 16 vCPUs (AMD EPYC).", "Together these used 10 vCPU-hours.", "These runs were for 5 cuts of its faces together."]}}